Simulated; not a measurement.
{"guest": "Cl", "face": "Mo(100)", "about": "Cl on the face and between the atoms under it. That bears on whether it gathers at the face of a growing film of Mo, or is buried in it.", "coverage": "1 Cl atom in the cell, or 1.3 on each nm²", "method": "Plane-wave PAW DFT in VASP 6.6.1, with its usual datasets at 450 eV. rev-vdW-DF2 made the structures, from the proposals of the learned potential PET-MAD. RPBE, BEEF-vdW and r²SCAN+rVV10 are single points on those, with all lengths scaled to each one's own lattice. The face is an ideal one, in a small cell with no other defect, and energies are electronic unless they say otherwise. The slab is Mo56, 9.3 Å thick with its lowest 16 atoms held, in a cell of 0.79 nm² by 22.9 Å. Its k-mesh is 3×3 for structures and 4×4 shifted for energies, which are extrapolated from a Gaussian smearing of 0.2 eV, and have a dipole correction. The slab's runs have no spin, and each state was tested for a magnet from one start in rev-vdW-DF2. Against rev-vdW-DF2's, lengths are +0.9% in RPBE, +0.6% in BEEF-vdW, +0.0% in r²SCAN+rVV10. A depth is measured from the surface that a ball of radius 4 Å traces as it rolls over the film's nuclei. An atom is on the face where that is negative, shallow down to 2.15 Å, and deep from there to 4.3 Å.", "search": "PET-MAD relaxed 115 starts of the atom, on the face and under it, and found 14 minima that leave the other atoms on their sites. DFT relaxed the lowest few of each zone, and also started in up to three shallow holes where PET-MAD has no minimum. A zone's state is the lowest that ended there. Any structure in which whole planes of the film had slid was set aside, even if lower, since these values are for the unfaulted film. PET-MAD then tried 17 bands between near minima, and 48 pushes of the atom. A top is the highest saddle that DFT converged on the lowest route that was found between two states, and was followed down on both sides. A route may begin at any site on the face whose depth is less than −0.8 Å, since moves along the face are taken to be easier. A lower state or route may exist, and a hop this near the face needn't have the bulk's barrier.", "known_errors": ["Our check against measurements, mostly quoted ones, had only lone atoms in pure metals, with no halogen and only two on a lattice site. It added the interstitials' zero-point energies. For the deepest H's energy against the enthalpy of solution in the bulk, in 14 cases (H), rev-vdW-DF2 was off by a mean 0.11 eV (24% of their mean size), and by 21% in the changes between them, which met our mark. The first figure is 42% in RPBE, 52% in BEEF-vdW and 23% in r²SCAN+rVV10. For the face's state against the deepest, beside the enthalpy of segregation, in 15 cases (C, S, Si and H), rev-vdW-DF2 was off by a mean 0.29 eV (23% of their mean size), and by 56% in the changes between them, which missed our mark. The first figure is 25% in RPBE, 25% in BEEF-vdW and 30% in r²SCAN+rVV10. Those on a lattice site were off by 0.70 eV (50%) and 0.75 eV (79%), against measurements that we had marked beforehand as weak.", "For the barriers against measured ones, most of which are of diffusion in the bulk and were set beside the inner hop's, in 15 cases (C, H, N and O), rev-vdW-DF2 was off by a mean 0.24 eV (18% of their mean size), and by 34% in the changes between them, which missed our mark. The first figure is 17% in RPBE, 19% in BEEF-vdW and 19% in r²SCAN+rVV10.", "In random samples, the differences between a case's states and tops moved by a mean 0.01 eV (1% of their mean size) and at most 0.10 eV, in 174 cases, with two more k-points each way in rev-vdW-DF2. Lone atoms' formation energies then moved by a mean 0.01 eV (1% of their mean size) and at most 0.14 eV, in 171 cases. The Bader charges' grid wasn't tested.", "Our DFT code, a second code with its own datasets, differed on the energies between states and tops by a mean 0.02 eV (1% of their mean size) and at most 0.14 eV, in 122 cases, and in r²SCAN+rVV10 by a mean 0.02 eV (1% of their mean size) and at most 0.15 eV, in 122 cases. It didn't repeat the formation energies.", "On lattice sites, a larger slab moved those differences in rev-vdW-DF2 by a mean 0.11 eV (13% of their mean size) and at most 0.53 eV, in 18 cases, and the formation energies by a mean 0.09 eV (5% of their mean size) and at most 0.59 eV, in 20 cases.", "Between the atoms, a larger slab moved those differences in rev-vdW-DF2 by a mean 0.08 eV (4% of their mean size) and at most 0.37 eV, in 9 cases, and the formation energies by a mean 0.05 eV (4% of their mean size) and at most 0.20 eV, in 9 cases.", "With three times the starts, on the same potential, 1 of 119 states and 1 of 15 tops were new or over 0.05 eV lower."], "states": {"on the face": {"formation_energy_eV": {"from": "HCl less ½ H2, in the gas", "rev-vdW-DF2": -2.29, "RPBE": -1.91, "BEEF-vdW": -2.17, "r²SCAN+rVV10": -2.46, "range": "0.55 eV, 25% of their mean size", "signs": "agree"}, "in_rev-vdW-DF2": {"depth_Å": -2.32, "height_over_the_clean_face's_outermost_atoms_Å": 2.14, "nearest_neighbours_Å": {"Mo": [2.49, 2.5]}, "bader_charge_e": -0.61, "largest_move_of_a_film_atom_Å": 0.36, "strain_energy_of_the_film_without_its_guests_on_the_structures_mesh_eV": 0.07, "wavenumbers_cm-1": "58 125 253", "it_and_its_neighbours_Å": "Cl 0.00 0.00 2.14; Mo 1.05 0.90 0.06; Mo -1.07 -0.89 0.06"}}, "shallow": "No minimum was found that leaves the other atoms on their sites. DFT's starts there ended 2 on the face. The lowest structure at that depth, with one of the film's atoms moved by over 1.5 Å, lies +6.81 eV from the state on the face, in rev-vdW-DF2 on the structures' mesh.", "deep": {"formation_energy_eV": {"from": "HCl less ½ H2, in the gas", "rev-vdW-DF2": 6.16, "RPBE": 6.8, "BEEF-vdW": 6.56, "r²SCAN+rVV10": 6.66, "range": "0.64 eV, 10% of their mean size", "signs": "agree"}, "energy_over_that_on_the_face_eV": {"rev-vdW-DF2": 8.45, "RPBE": 8.71, "BEEF-vdW": 8.73, "r²SCAN+rVV10": 9.11, "range": "0.66 eV, 8% of their mean size", "signs": "agree"}, "in_rev-vdW-DF2": {"height_over_the_clean_face's_outermost_atoms_Å": -4.11, "nearest_neighbours_Å": {"Mo": [2.19, 2.2, 2.2, 2.32, 2.65]}, "bader_charge_e": -0.9, "largest_move_of_a_film_atom_Å": 0.89, "strain_energy_of_the_film_without_its_guests_on_the_structures_mesh_eV": 4.44, "wavenumbers_cm-1": "217 445 470", "it_and_its_neighbours_Å": "Cl 0.00 0.00 -4.11; Mo -0.84 0.91 -2.31; Mo -0.70 -2.02 -4.64; Mo 2.02 0.70 -4.65; Mo -0.50 0.52 -6.31; Mo 1.70 -1.70 -2.99"}}}, "barriers": {"from the face to the deep state": "Unknown, which doesn't show that it's high. The search hadn't ended after 170 DFT calculations."}, "doubts": ["Some of these results are doubtful; see the notes after them."], "notes_on_the_results": {"doubts": ["The deep state isn't the lowest that was found. A structure with one of the film's atoms moved by over 1.5 Å lies 2.79 eV lower, in rev-vdW-DF2 on the structures' mesh, and such structures weren't sought for themselves."]}, "run_times": ["rev-vdW-DF2 single points on a crystal at several volumes in VASP (1 atoms): 353 s on 16 vCPUs (AMD EPYC).", "RPBE single points on a crystal at several volumes in VASP (1 atoms): 25 s on 16 vCPUs (AMD EPYC).", "BEEF-vdW single points on a crystal at several volumes in VASP (1 atoms): 420 s on 16 vCPUs (AMD EPYC).", "r²SCAN+rVV10 single points on a crystal at several volumes in VASP (1 atoms): 94 s on 16 vCPUs (AMD EPYC).", "a search with the learned potential PET-MAD, 4 runs (56 to 57 atoms): 60 to 2,173 s each on 16 vCPUs (AMD EPYC).", "rev-vdW-DF2 relaxation of a slab in VASP, with the learned potential PET-MAD choosing the steps, 11 runs (56 to 57 atoms): 1,625 to 6,964 s each on 16 vCPUs (AMD EPYC, Intel Xeon).", "rev-vdW-DF2 single point on a slab in VASP, with Bader's charges by critic2, 4 runs (56 to 57 atoms): 883 to 1,481 s each on 16 vCPUs (AMD EPYC).", "RPBE, BEEF-vdW and r²SCAN+rVV10 single points on a slab in VASP, 3 runs (56 to 57 atoms): 3,579 to 3,997 s each on 16 vCPUs (AMD EPYC).", "rev-vdW-DF2 test for spin in VASP (56 atoms): 5,127 s on 16 vCPUs (AMD EPYC).", "rev-vdW-DF2 test for spin, force constants of a guest, and single point without it in VASP, 2 runs (57 atoms): 3,357 to 6,249 s each on 16 vCPUs (AMD EPYC, Intel Xeon).", "rev-vdW-DF2 search for a saddle in VASP, with the learned potential PET-MAD choosing the steps (57 atoms): 6,789 s on 16 vCPUs (AMD EPYC).", "rev-vdW-DF2 relaxations from a saddle's two sides in VASP, with the learned potential PET-MAD choosing the steps (57 atoms): 19,762 s on 16 vCPUs (AMD EPYC).", "rev-vdW-DF2 band between two minima in VASP, with the learned potential PET-MAD choosing the steps (57 atoms): 23,307 s on 32 vCPUs (AMD EPYC).", "rev-vdW-DF2 relaxation of a molecule, and its single points in four functionals, in VASP, 2 runs (2 atoms): 132 to 182 s each on 16 vCPUs (AMD EPYC)."]}